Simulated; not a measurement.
{"formula": "Sr3Ti5O12", "space_group": "C2/c", "property": "effective masses", "method": {"name": "r²SCAN+U without spin–orbit coupling or phonons, as the bare bands' conductivity masses, averaged over each edge's carriers at 300 K", "program": "The DFT code and BoltzTraP2 26.3.1"}, "notes": ["A carrier's mass is the harmonic mean over directions.", "The distance to the next band is the least at one k-point, among the states within 0.1 eV of the edge.", "The moments are held in their order, which a real crystal may have lost at 300 K. Another order, even of nearly the same energy, can halve or double a heavy mass.", "These masses can depend strongly on the U, and with the same U two codes differed by a quarter in one of our tests. Real carriers in such a crystal may hop as small polarons, which are left out.", "Coordinates of k are in the reciprocal axes of the conventional cell.", "The remaining notes are on the crystal's structure and ground state.", "r²SCAN+U can choose the wrong magnetic order, or give one to a crystal that really has none.", "A U can give moments to a compound with one d electron that really has none, as it does the metal SrVO₃, and VO₂, whose ions really pair.", "With a U, an order of the d orbitals can distort a crystal far more than it really does."], "caution": "Some of these results are doubtful; see the notes after them.", "structure": {"cell": {"a": 12.89, "b": 18.274, "c": 11.15, "beta": 125.16}, "sites": [["Sr", "4e", 0, 0.1251, 0.25], ["Sr", "4e", 0, 0.6257, 0.25], ["Sr", "8f", 0.0619, 0.3129, 0.1245], ["Sr", "8f", 0.1862, 0.0627, 0.8742], ["Ti", "4a", 0, 0, 0], ["Ti", "4b", 0, 0.5, 0], ["Ti", "4c", 0.25, 0.25, 0], ["Ti", "4d", 0.25, 0.25, 0.5], ["Ti", "8f", 0.0639, 0.1877, 0.6249], ["Ti", "8f", 0.1877, 0.4384, 0.3736], ["Ti", "8f", 0.2494, 0.1258, 0.2487], ["O", "8f", 0.0098, 0.094, 0.613], ["O", "8f", 0.0561, 0.2552, 0.916], ["O", "8f", 0.0892, 0.4009, 0.605], ["O", "8f", 0.0981, 0.21, 0.4883], ["O", "8f", 0.1105, 0.4939, 0.9166], ["O", "8f", 0.1356, 0.0519, 0.1979], ["O", "8f", 0.1361, 0.4443, 0.1809], ["O", "8f", 0.1428, 0.0408, 0.4911], ["O", "8f", 0.1467, 0.3449, 0.3856], ["O", "8f", 0.1858, 0.1985, 0.3002], ["O", "8f", 0.205, 0.192, 0.8129], ["O", "8f", 0.2343, 0.3459, 0.8996]], "relaxed_in": "r²SCAN+U (U = 1.4 eV on Ti)", "starting_structure": "a calculated one from the Alexandria database"}, "values": {"electron_mass_mₑ": 4.8, "electron_masses_by_direction_mₑ": {"along a": 2.1, "normal to the ab plane": 9.2, "along b": 21}, "electron_density_of_states_mass_mₑ": 5.7, "effective_density_of_conduction_states_at_300_K_per_cm3": 3.4e+20, "conduction_bottom_at": "Γ", "distance_to_the_next_conduction_band_of_its_spin_eV": 0.0, "hole_mass_mₑ": 33, "hole_masses_by_direction_mₑ": {"normal to the ab plane": 28, "along b": 35, "along a": 38}, "hole_density_of_states_mass_mₑ": 11, "effective_density_of_valence_states_at_300_K_per_cm3": 9e+20, "valence_top_at": "zone-boundary point k = (0, 1, 0.5)", "distance_to_the_next_valence_band_of_its_spin_eV": 0.0}, "ground_state": {"method": "r²SCAN+U", "program": "dft", "energy_above_hull_meV_per_atom": 31, "magnetic_order": "antiferromagnetic", "kind_of_order_is_decided_in_this_method": false}, "notes_on_the_results": {"notes": ["The remaining notes are on the crystal's structure and ground state.", "The crystal's structure is within 0.1 Å of space group Ia-3d.", "The crystal's relaxation began in space group Ia-3d with 80 atoms in the primitive cell, and didn't keep that symmetry.", "The magnetic order is undecided, since the lowest states are too close to rank with confidence."], "on_the_method": {"known_error": "We have no test on magnets or on bands as narrow as its electrons' and holes', whose masses depend strongly on the functional and the U, and whose real carriers often hop as small polarons."}}, "run_times": {"this_property": ["r²SCAN+U single point with band energies, 7 runs (80 atoms, 36 k-points, spin-polarised): from 3.9 min (bands at 31 k-points) to 21 min (bands at 160 k-points) on 16 vCPUs (Intel Xeon), summing to 1.7 h.", "BoltzTraP2, band interpolation and Boltzmann transport (80 atoms, 34 bands, 515 irreducible k-points): 7 s on 4 vCPUs (Intel Xeon).", "Together these used 27 vCPU-hours."]}}